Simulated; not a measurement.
{"material": "amorphous Ti₀.₇Hf₀.₃O₂ on GaN", "family": "amorphous insulators on GaN and silicon carbide", "design": {"channel": "GaN", "host": "Ti", "guest": "Hf", "share": 0.3, "nitrogen": 0}, "what": "one cell of amorphous Ti₀.₇Hf₀.₃O₂", "formula": "Hf10Ti24O68", "method": "Quenched from the melt with the learned potential PET-MAD, which also gave the vibrations, and relaxed with its cell in r²SCAN (our DFT code). The gap with vibrations is from one snapshot, so its difference from the gap at rest is noisy. A gap is at Γ. It passes over one filled level for every 20 anions, and up to as many empty ones that are spread over fewer than ten atoms. The number of empty levels that are passed over is 0 in r²SCAN, 0 in HSE06, and in dielectric-dependent PBE0 0 at rest and 2 in the snapshot. So those four gaps may not all end on the same level. With no empty level passed over in each, and the same filled ones, the gaps would be 3.46, 4.68, 5.14 and 4.85 eV. Our DFT code is version 0.2.0, and VASP is version 6.6.1, in our patched build r10. PET-MAD gives forces in two ways, as the gradient of its energy and by a quicker direct prediction, which needn't agree with it. This cell was quenched with the gradient, and the glasses in the method's own check against measurements with the direct forces. The optical permittivity is from r²SCAN in VASP.", "check_against_measurements": {"summary": "Barriers for holes were compared with 18 photoemission values from three groups, mostly of simple oxides on GaN. A change of insulator within one group's values was 0.63 eV off, against 1.03 eV for predicting no change, but among the metal oxides alone it was hardly better than predicting no change. Barriers for electrons failed the same check (1.6 eV off, no better than no change), and oxynitrides, the interface's own dipole and the other properties are unchecked.", "properties": {"barrier for holes": {"bar": "missed, with an error in a change of 0.63 eV, where 0.5 was allowed and predicting no change gives 1.03", "least_change_taken_as_resolved": "0.65 eV"}}, "failed": {"barrier for electrons": "an error in a change of 1.63 eV, against a bar of 0.50 and 1.60 for predicting no change"}}, "known_limit": "Against 12 measured cases on GaN and SiC, ten of this method's conduction edges were within about 0.8 eV, as often high as low. MgO's was about 3 eV too low, and that of an oxide of Al and Ti 1.5 eV too high. So a change in the barrier for electrons between insulators was no better than predicting none.", "caveats": ["By our own rule, a cell is partly crystallised if its cations' strongest Bragg peak is over half a perfect crystal's. Glassy ones have 0.15 to 0.4 of it, and some lie between.", "The hybrid's gaps of these glasses can miss those of real films by about 2 eV either way. Silica's is 9.9 eV against a measured 8.9 (Afanas'ev and Stesmans, 2000), and MgO's barriers on GaN are 2.3 eV for holes and 0.1 for electrons, against a measured 1.2 and 2.8 (Supardan and colleagues, 2019)."], "quench_ps": 13.8, "partly_crystallised": false, "density_g_cm3": 5.104, "optical_permittivity_zz": 4.59, "gap_ev": {"r2scan": 3.462, "hse06": 4.684, "dielectric_dependent_pbe0": 5.137, "dielectric_dependent_pbe0_with_vibrations": 4.973}, "cations": {"Hf": {"anions_around": 6.5, "median_bond_angstrom": 2.114}, "Ti": {"anions_around": 5.083, "median_bond_angstrom": 1.892}}, "largest_force_left_ev_angstrom": 0.057, "structure_from_learned_potential": {"lattice_angstrom": [[10.925, 0.0, 0.0], [0.0, 10.925, 0.0], [0.0, 0.0, 10.925]], "sites_fractional": [["Hf", 0.3235, 0.9637, 0.5052], ["Hf", 0.2693, 0.774, 0.7379], ["O", 0.0837, 0.5853, 0.1811], ["O", 0.9302, 0.7095, 0.5065], ["Ti", 0.619, 0.945, 0.5501], ["O", 0.6405, 0.8045, 0.3129], ["O", 0.6101, 0.604, 0.493], ["Ti", 0.6645, 0.796, 0.0557], ["O", 0.2155, 0.865, 0.1019], ["O", 0.4271, 0.174, 0.7657], ["Hf", 0.1845, 0.3013, 0.1189], ["O", 0.6633, 0.0298, 0.4108], ["O", 0.8067, 0.4531, 0.5955], ["Ti", 0.4061, 0.3663, 0.9651], ["Ti", 0.1272, 0.2169, 0.8037], ["Ti", 0.4527, 0.6726, 0.5215], ["O", 0.0257, 0.9392, 0.2143], ["O", 0.5374, 0.7321, 0.9406], ["O", 0.0733, 0.2433, 0.4215], ["O", 0.8363, 0.4844, 0.0408], ["Hf", 0.765, 0.7017, 0.3991], ["O", 0.0922, 0.8306, 0.624], ["O", 0.515, 0.4776, 0.255], ["O", 0.8631, 0.1421, 0.2304], ["O", 0.1691, 0.0061, 0.4022], ["O", 0.9983, 0.1996, 0.6578], ["O", 0.3457, 0.9161, 0.9149], ["O", 0.2919, 0.7744, 0.537], ["Hf", 0.6712, 0.4727, 0.1555], ["O", 0.3234, 0.4294, 0.0944], ["Ti", 0.8044, 0.5279, 0.7476], ["Ti", 0.1992, 0.9784, 0.2395], ["O", 0.8928, 0.9192, 0.7525], ["Ti", 0.4991, 0.5921, 0.8488], ["Ti", 0.6132, 0.1518, 0.0549], ["O", 0.6019, 0.9702, 0.7193], ["O", 0.8447, 0.375, 0.8114], ["O", 0.7591, 0.159, 0.7265], ["O", 0.3563, 0.5725, 0.427], ["Ti", 0.2106, 0.4946, 0.7991], ["Ti", 0.9289, 0.8641, 0.5936], ["O", 0.1974, 0.1196, 0.1548], ["O", 0.6716, 0.3144, 0.3], ["O", 0.1567, 0.3663, 0.7184], ["Ti", 0.7397, 0.1679, 0.3369], ["O", 0.6508, 0.5642, 0.7783], ["O", 0.7573, 0.5295, 0.3218], ["O", 0.1904, 0.0682, 0.8439], ["O", 0.5344, 0.483, 0.9869], ["O", 0.2342, 0.2954, 0.9366], ["Ti", 0.8965, 0.0093, 0.1249], ["O", 0.3842, 0.4516, 0.8132], ["Ti", 0.9997, 0.5449, 0.0498], ["Ti", 0.3595, 0.52, 0.2582], ["O", 0.6935, 0.3053, 0.0619], ["O", 0.313, 0.3204, 0.5301], ["Ti", 0.4483, 0.017, 0.8105], ["O", 0.3739, 0.9543, 0.3096], ["O", 0.1868, 0.6135, 0.6831], ["Ti", 0.1566, 0.9478, 0.9491], ["O", 0.4397, 0.6678, 0.6888], ["O", 0.9416, 0.0008, 0.5065], ["O", 0.464, 0.0873, 0.5257], ["O", 0.0031, 0.2115, 0.9025], ["O", 0.8919, 0.7347, 0.2733], ["O", 0.6059, 0.0904, 0.2077], ["O", 0.9038, 0.6589, 0.7863], ["Hf", 0.1206, 0.6821, 0.5022], ["Ti", 0.8481, 0.2689, 0.6499], ["Ti", 0.0753, 0.1089, 0.517], ["O", 0.9675, 0.7188, 0.0321], ["O", 0.3667, 0.9282, 0.6898], ["O", 0.7897, 0.2495, 0.4862], ["O", 0.6838, 0.6529, 0.1156], ["O", 0.5167, 0.872, 0.124], ["O", 0.989, 0.9618, 0.9806], ["O", 0.4986, 0.8488, 0.4899], ["O", 0.5578, 0.3346, 0.5668], ["O", 0.1411, 0.7628, 0.3394], ["O", 0.7455, 0.8373, 0.5499], ["Ti", 0.0363, 0.7528, 0.211], ["Hf", 0.6773, 0.4202, 0.4585], ["Hf", 0.867, 0.3035, 0.9857], ["Ti", 0.9354, 0.7923, 0.8829], ["O", 0.7735, 0.9113, 0.1378], ["O", 0.0147, 0.3543, 0.0957], ["O", 0.3205, 0.6652, 0.8917], ["O", 0.0941, 0.5046, 0.4757], ["O", 0.7662, 0.8337, 0.9178], ["O", 0.4674, 0.2239, 0.0263], ["Ti", 0.4326, 0.2346, 0.601], ["Hf", 0.3757, 0.7728, 0.039], ["O", 0.3544, 0.6614, 0.1785], ["O", 0.5834, 0.0299, 0.9336], ["Hf", 0.7491, 0.0099, 0.835], ["O", 0.217, 0.0967, 0.6007], ["Ti", 0.1782, 0.37, 0.4453], ["Ti", 0.5461, 0.9361, 0.2819], ["O", 0.235, 0.3829, 0.2867], ["O", 0.0959, 0.5189, 0.9189], ["O", 0.1204, 0.8155, 0.8552], ["O", 0.7943, 0.1161, 0.9892]]}, "structure_after_r2scan": {"lattice_angstrom": [[10.731, -0.073, -0.314], [-0.073, 10.984, 0.021], [-0.314, 0.021, 11.109]], "sites_fractional": [["Hf", 0.3247, 0.956, 0.4991], ["Hf", 0.2679, 0.7824, 0.7394], ["O", 0.0736, 0.5841, 0.1943], ["O", 0.9297, 0.7141, 0.515], ["Ti", 0.6204, 0.9485, 0.549], ["O", 0.6316, 0.8032, 0.3173], ["O", 0.6119, 0.6034, 0.4981], ["Ti", 0.6657, 0.794, 0.0507], ["O", 0.2294, 0.8826, 0.0907], ["O", 0.4361, 0.1699, 0.7547], ["Hf", 0.1876, 0.3028, 0.126], ["O", 0.6602, 0.0278, 0.4041], ["O", 0.7982, 0.4459, 0.594], ["Ti", 0.4052, 0.3644, 0.9721], ["Ti", 0.1243, 0.2255, 0.8133], ["Ti", 0.4533, 0.671, 0.5307], ["O", 0.0312, 0.9319, 0.2028], ["O", 0.535, 0.7295, 0.9403], ["O", 0.074, 0.246, 0.4157], ["O", 0.8322, 0.4859, 0.0443], ["Hf", 0.7606, 0.7009, 0.4049], ["O", 0.1034, 0.8432, 0.6241], ["O", 0.5258, 0.4796, 0.2741], ["O", 0.8672, 0.1334, 0.2372], ["O", 0.1691, 0.009, 0.3932], ["O", 0.0073, 0.202, 0.6509], ["O", 0.3449, 0.9058, 0.8948], ["O", 0.2919, 0.768, 0.5397], ["Hf", 0.6738, 0.4728, 0.1556], ["O", 0.3355, 0.421, 0.1059], ["Ti", 0.7941, 0.5216, 0.7422], ["Ti", 0.2045, 0.9805, 0.2365], ["O", 0.8932, 0.9113, 0.7508], ["Ti", 0.4947, 0.5879, 0.8521], ["Ti", 0.618, 0.1482, 0.0502], ["O", 0.6102, 0.9692, 0.717], ["O", 0.8412, 0.3768, 0.8111], ["O", 0.7706, 0.155, 0.7268], ["O", 0.3585, 0.5754, 0.4243], ["Ti", 0.2029, 0.5112, 0.8087], ["Ti", 0.934, 0.8716, 0.5946], ["O", 0.1994, 0.1261, 0.1636], ["O", 0.6782, 0.3123, 0.2938], ["O", 0.1442, 0.3772, 0.7374], ["Ti", 0.7424, 0.1647, 0.3353], ["O", 0.6407, 0.5496, 0.7824], ["O", 0.7603, 0.5312, 0.3286], ["O", 0.1842, 0.07, 0.8352], ["O", 0.5367, 0.4831, 0.9986], ["O", 0.2337, 0.2901, 0.9493], ["Ti", 0.8973, 0.0124, 0.1235], ["O", 0.3763, 0.4511, 0.8248], ["Ti", 0.9977, 0.5473, 0.0552], ["Ti", 0.3663, 0.5235, 0.2611], ["O", 0.6953, 0.3035, 0.0624], ["O", 0.3012, 0.3318, 0.5455], ["Ti", 0.4555, 0.0144, 0.8031], ["O", 0.3773, 0.9479, 0.3082], ["O", 0.1745, 0.6215, 0.687], ["Ti", 0.1511, 0.9516, 0.9412], ["O", 0.4366, 0.6643, 0.6955], ["O", 0.9455, 0.0053, 0.5043], ["O", 0.4669, 0.0817, 0.519], ["O", 0.9964, 0.2138, 0.9], ["O", 0.883, 0.7418, 0.2818], ["O", 0.6067, 0.0921, 0.2018], ["O", 0.8966, 0.6506, 0.791], ["Hf", 0.1172, 0.6824, 0.5048], ["Ti", 0.8513, 0.2669, 0.6459], ["Ti", 0.0825, 0.1148, 0.5126], ["O", 0.9658, 0.7191, 0.0367], ["O", 0.3716, 0.9274, 0.6815], ["O", 0.7888, 0.2423, 0.4868], ["O", 0.6843, 0.6553, 0.1221], ["O", 0.5191, 0.8725, 0.1157], ["O", 0.9837, 0.965, 0.974], ["O", 0.4993, 0.8423, 0.5005], ["O", 0.5485, 0.3244, 0.5487], ["O", 0.138, 0.7635, 0.345], ["O", 0.7483, 0.8435, 0.5468], ["Ti", 0.0251, 0.7504, 0.2186], ["Hf", 0.6664, 0.4184, 0.4476], ["Hf", 0.8638, 0.3073, 0.9828], ["Ti", 0.9322, 0.7848, 0.8825], ["O", 0.7713, 0.9151, 0.1356], ["O", 0.0152, 0.3539, 0.0948], ["O", 0.3145, 0.6618, 0.8904], ["O", 0.0896, 0.5079, 0.4724], ["O", 0.7664, 0.8316, 0.9167], ["O", 0.4699, 0.2163, 0.0107], ["Ti", 0.4237, 0.2251, 0.5929], ["Hf", 0.373, 0.7735, 0.0344], ["O", 0.3573, 0.6588, 0.1708], ["O", 0.5923, 0.025, 0.9281], ["Hf", 0.7606, 0.0093, 0.8369], ["O", 0.2361, 0.1003, 0.5855], ["Ti", 0.1772, 0.3779, 0.4407], ["Ti", 0.5493, 0.9366, 0.2737], ["O", 0.2395, 0.3885, 0.2893], ["O", 0.0996, 0.5247, 0.9335], ["O", 0.1137, 0.814, 0.8558], ["O", 0.7989, 0.1197, 0.9926]]}, "run_times": ["r²SCAN and HSE06 on the channel's crystal in our DFT code (4 atoms): 11 s on 16 vCPUs (Intel Xeon).", "melt and quench of the insulator on the channel with PET-MAD, 10 runs (285 atoms): 932 to 2,369 s each on 16 vCPUs (AMD EPYC, Intel Xeon).", "r²SCAN relaxation of the stack in our DFT code, 10 runs (375 atoms): 422 to 1,216 s each on 16 vCPUs (AMD EPYC, Intel Xeon).", "melt, quench and vibrations of the glass with PET-MAD, on its energy's gradient, 6 runs (102 atoms): 4,078 to 4,319 s each on 4 vCPUs (AMD EPYC).", "r²SCAN relaxation of the glass in our DFT code, 6 runs (102 atoms): 180 to 432 s each on 16 vCPUs (AMD EPYC).", "levels of the glass in our DFT code, once with HSE06 and twice with dielectric-dependent PBE0, 6 runs (102 atoms): 377 to 1,117 s each on 16 vCPUs (AMD EPYC, Intel Xeon)."]}